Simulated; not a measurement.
{"formula": "FeMo2Se4", "space_group": "P-1", "property": "effective masses", "method": {"name": "r²SCAN without spin–orbit coupling or phonons, as the bare bands' conductivity masses, averaged over each edge's carriers at 300 K", "program": "The DFT code and BoltzTraP2 26.3.1", "known_error": "We have no test on the edges of a gap that may lie between d levels, whose masses depend strongly on the functional."}, "notes": ["A carrier's mass is the harmonic mean over directions.", "The distance to the next band is the least at one k-point, among the states within 0.1 eV of the edge.", "The remaining notes are on the crystal's structure and ground state.", "r²SCAN puts the magnetic metals Cr, Fe and Co too low in energy beside many of their compounds, so this crystal's energy above the hull may be too high."], "caution": "Some of these results are doubtful; see the notes after them.", "structure": {"cell": {"a": 6.612, "b": 6.618, "c": 6.714, "alpha": 92.64, "beta": 93.74, "gamma": 94.28}, "sites": [["Fe", "2i", 0.0538, 0.4078, 0.2408], ["Mo", "2i", 0.0839, 0.7631, 0.446], ["Mo", "2i", 0.2631, 0.463, 0.5926], ["Se", "2i", 0.1115, 0.3042, 0.8905], ["Se", "2i", 0.2313, 0.1348, 0.3735], ["Se", "2i", 0.2626, 0.7933, 0.7885], ["Se", "2i", 0.3679, 0.6172, 0.2646]], "relaxed_in": "r²SCAN", "starting_structure": "a guess, made by putting other elements into another crystal's structure, and relaxing or resizing it with learned potentials"}, "values": {"electron_mass_mₑ": 0.58, "electron_masses_by_direction_mₑ": {"at 4° from the normal to the ab plane": 0.23, "at 4° from b": 1.7, "at 4° from a": 2.9}, "electron_density_of_states_mass_mₑ": 0.88, "effective_density_of_conduction_states_at_300_K_per_cm3": 2.1e+19, "conduction_bottom_at": "Γ", "distance_to_the_next_conduction_band_eV": 0.33, "hole_mass_mₑ": 0.58, "hole_masses_by_direction_mₑ": {"at 21° from [10−1]": 0.33, "at 25° from [1−11]": 0.61, "at 18° from the normal to the ac plane": 2.2}, "hole_density_of_states_mass_mₑ": 0.69, "effective_density_of_valence_states_at_300_K_per_cm3": 1.4e+19, "valence_top_at": "Γ", "distance_to_the_next_valence_band_eV": 0.12}, "ground_state": {"method": "r²SCAN", "program": "dft", "energy_above_hull_meV_per_atom": 106, "magnetic_order": "none"}, "notes_on_the_results": {"notes": ["The gap of these bands, 0.38 eV, is well under HSE06's with spin–orbit coupling, 0.93, but HSE06 can overstate the gaps of such compounds, so either may be the nearer.", "The remaining notes are on the crystal's structure and ground state.", "In r²SCAN, a gap as narrow as this crystal's is often half the real one, or less."]}, "run_times": {"this_property": ["r²SCAN single point with band energies, 5 runs (14 atoms, 90 k-points): from 21 s (bands at 101 k-points) to 34 s (bands at 265 k-points) on 16 vCPUs (AMD EPYC), summing to 2.2 min.", "BoltzTraP2, band interpolation and Boltzmann transport (14 atoms, 5 bands, 627 irreducible k-points): 8 s on 4 vCPUs (AMD EPYC).", "Together these used 37 vCPU-minutes."]}}